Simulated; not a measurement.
{"material": "amorphous Al₂Si₂O₇ on monolayer MoSe₂", "family": "amorphous insulators on monolayer channels", "design": {"channel": "MoSe2", "host": "Si", "guest": "Al", "share": 0.5, "nitrogen": 0}, "what": "one periodic stack of amorphous Al₂Si₂O₇ and monolayer MoSe₂, with two interfaces", "formula": "Al26Mo12H8O95Se24Si26", "method": "A stack is periodic, with one perfect trigonal prismatic sheet of 12 formula units between the two faces of a film of the insulator. The film was melted and quenched alone by the learned potential PET-MAD, with every mass set to 25 u, and four hydrogens on each face, which extra anions balance (two H₂O in an oxide). Restraints kept it within 21 Å, the anions apart, and each hydrogen on an anion near its face. That potential, with D3's dispersion, laid the sheet on the film and set the stack's height. Then r²SCAN+rVV10 relaxed its atoms for up to about eight steps at Γ, and r²SCAN at one other k-point lined up the sheet and the film's middle by the potentials at their atoms. The insulator's edges are medians over 6 cells of the glass alone, which PET-MAD quenched and r²SCAN relaxed. They are from PBE0 with 1/ε∞ of exact exchange, in one snapshot of PET-MAD's zero-point and 300 K vibrations. The sheet is cut from the 2H crystal, as r²SCAN+rVV10 relaxes that. Its edges are the free sheet's in HSE06, each moved as spin–orbit coupling moves r²SCAN's. The code is our DFT code, but for the crystal, the spin–orbit shifts and the glass's ε∞, which are VASP's.", "check_against_measurements": {"summary": "This method failed its check, against 20 barriers for holes by photoemission on MoS₂ and WS₂ of one or more layers. A change of insulator was 1.31 eV off (root mean square), where 0.5 was allowed and predicting no change gives 1.28. The values were 1.0 eV off, and the worst, one each of TiO₂ and ZnO, 2.5 eV. Three changes of channel on silica were 0.95 eV off, against 0.57. Six conduction edges by internal photoemission were from 0.4 eV too low to 1.4 eV too high. These figures are from before hydrogen was tethered to the anions in the melt. The channel's gap, which the barrier for electrons subtracts, is unchecked, as are the density, the permittivity and the bonds.", "properties": {}}, "caveats": ["The barriers rest on the dipoles of the film's faces, which the potential and the assumed amount of hydrogen set, and the standard errors leave that out. The potential feels no long-range field, and nothing keeps a film unpolarised. So a stack's barriers are for the film's middle, between faces whose own can differ by 2 eV. An insulator that is grown on a sheet may meet it quite differently, and its screening of the sheet's gap isn't included.", "A stack has a gap if r²SCAN gives it over 0.3 eV at its one k-point. The others are averaged in, and the mean is unsound if they are the majority.", "By our own rule, a cell is partly crystallised if its cations' strongest Bragg peak is over half a perfect crystal's. Glassy ones have 0.15 to 0.4 of it, and some lie between.", "The hybrid's gaps of these glasses can miss those of real films by about 2 eV either way. Silica's is 9.9 eV against a measured 8.9 (Afanas'ev and Stesmans, 2000).", "The quick quench leaves defects in some films, such as molecules of water, or silicon with under four anions."], "this_stack": {"electron_barrier_ev": 1.592, "hole_barrier_ev": 5.163, "r2scan_gap_at_one_k_point_ev": 1.997}, "mean_of_all_stacks": {"electron_barrier_ev": 2.171, "hole_barrier_ev": 4.585, "percent_with_a_gap": 100.0}, "partly_crystallised": false, "strongest_bragg_peak_of_the_cations": 0.162, "closest_pair_across_without_hydrogen": {"atoms": "Se–O", "angstrom": 2.88}, "hydrogens_on_no_anion": 0, "oxygens_with_two_or_more_hydrogens": 0, "silicons_with_under_four_anions": 0, "quench_ps": 14.4, "structure_from_learned_potential": {"lattice_angstrom": [[11.46, 0.0, 0.0], [-5.73, 9.924, 0.0], [0.0, 0.0, 28.265]], "sites_fractional": [["Mo", 0.1527, 0.6583, 0.0575], ["Se", 0.8189, 0.3222, 0.001], ["Se", 0.8185, 0.3258, 0.1172], ["Mo", 0.319, 0.9914, 0.0579], ["Se", 0.9852, 0.6574, 0.9989], ["Se", 0.9836, 0.6579, 0.1146], ["Mo", 0.1524, 0.158, 0.0584], ["Se", 0.818, 0.8254, 0.9992], ["Se", 0.8186, 0.8237, 0.1165], ["Mo", 0.3191, 0.4916, 0.0581], ["Se", 0.9857, 0.1585, 0.0001], ["Se", 0.9857, 0.1575, 0.1172], ["Mo", 0.4861, 0.8246, 0.0578], ["Se", 0.1514, 0.4901, 0.9996], ["Se", 0.1533, 0.4935, 0.1167], ["Mo", 0.4851, 0.3244, 0.0581], ["Se", 0.1531, 0.9929, 0.9992], ["Se", 0.1515, 0.9901, 0.1163], ["Mo", 0.6517, 0.6579, 0.0578], ["Se", 0.3186, 0.3243, 0.9997], ["Se", 0.319, 0.3252, 0.1166], ["Mo", 0.8187, 0.9912, 0.0585], ["Se", 0.4852, 0.6575, 0.9992], ["Se", 0.4856, 0.6583, 0.1165], ["Mo", 0.6518, 0.1573, 0.059], ["Se", 0.3196, 0.8251, 0.9992], ["Se", 0.3193, 0.8247, 0.1158], ["Mo", 0.8173, 0.49, 0.0575], ["Se", 0.4868, 0.1585, 0.9997], ["Se", 0.4843, 0.1576, 0.1169], ["Mo", 0.985, 0.8256, 0.0572], ["Se", 0.6509, 0.4902, 0.9991], ["Se", 0.6519, 0.4916, 0.1163], ["Mo", 0.9859, 0.3246, 0.059], ["Se", 0.653, 0.9923, 0.9998], ["Se", 0.6515, 0.99, 0.117], ["O", 0.5518, 0.3116, 0.3679], ["Si", 0.2264, 0.1691, 0.8015], ["O", 0.2267, 0.9528, 0.6356], ["O", 0.4801, 0.5725, 0.4652], ["O", 0.1405, 0.9677, 0.34], ["Si", 0.8126, 0.1418, 0.2783], ["O", 0.9148, 0.5812, 0.5522], ["Al", 0.9816, 0.5869, 0.7709], ["Al", 0.5015, 0.5849, 0.7063], ["O", 0.1416, 0.0058, 0.8007], ["O", 0.211, 0.1301, 0.5768], ["O", 0.6984, 0.3057, 0.527], ["O", 0.1582, 0.9884, 0.4698], ["O", 0.0885, 0.3277, 0.6811], ["O", 0.683, 0.9434, 0.7881], ["O", 0.7872, 0.0378, 0.3812], ["O", 0.1521, 0.2454, 0.7706], ["O", 0.8577, 0.4927, 0.446], ["Si", 0.2197, 0.5612, 0.4045], ["Al", 0.298, 0.8269, 0.7443], ["Si", 0.0622, 0.6007, 0.5608], ["O", 0.6485, 0.8645, 0.4442], ["Si", 0.2365, 0.9075, 0.3262], ["Al", 0.8156, 0.853, 0.629], ["O", 0.2201, 0.2374, 0.8508], ["O", 0.461, 0.5878, 0.2967], ["O", 0.2503, 0.1821, 0.6875], ["Al", 0.2548, 0.5759, 0.7565], ["Al", 0.5403, 0.4839, 0.4966], ["O", 0.3519, 0.7068, 0.4247], ["Al", 0.111, 0.4594, 0.6407], ["O", 0.3741, 0.3685, 0.5161], ["Al", 0.4952, 0.7315, 0.462], ["O", 0.673, 0.5609, 0.3121], ["Si", 0.138, 0.6583, 0.2583], ["O", 0.3094, 0.8949, 0.5558], ["Si", 0.4634, 0.28, 0.4143], ["O", 0.8524, 0.2181, 0.6102], ["Al", 0.8407, 0.4817, 0.679], ["O", 0.3299, 0.9012, 0.4686], ["Si", 0.6386, 0.1796, 0.6975], ["O", 0.8111, 0.3587, 0.9047], ["Si", 0.2613, 0.8529, 0.6102], ["O", 0.2016, 0.4494, 0.4425], ["O", 0.9054, 0.2809, 0.3099], ["O", 0.3415, 0.9857, 0.7281], ["O", 0.6571, 0.1176, 0.4651], ["O", 0.8509, 0.4669, 0.3539], ["Si", 0.8445, 0.6742, 0.5427], ["O", 0.5279, 0.2358, 0.6872], ["O", 0.2601, 0.5088, 0.816], ["O", 0.8614, 0.5875, 0.7271], ["Al", 0.7307, 0.4242, 0.4854], ["O", 0.3263, 0.4851, 0.7259], ["O", 0.4339, 0.7691, 0.5129], ["O", 0.8798, 0.8826, 0.3432], ["Si", 0.3601, 0.7013, 0.6588], ["Si", 0.6167, 0.664, 0.3154], ["O", 0.0074, 0.3111, 0.854], ["O", 0.7383, 0.9475, 0.6166], ["O", 0.6584, 0.0867, 0.2933], ["O", 0.5074, 0.6801, 0.8413], ["Si", 0.8567, 0.8986, 0.2869], ["O", 0.6448, 0.064, 0.5586], ["O", 0.9588, 0.8761, 0.2538], ["O", 0.4788, 0.3145, 0.6002], ["Al", 0.3193, 0.4091, 0.4593], ["O", 0.4427, 0.8006, 0.3166], ["Al", 0.5603, 0.7759, 0.7886], ["O", 0.7024, 0.7858, 0.277], ["O", 0.751, 0.1854, 0.8256], ["O", 0.1649, 0.6608, 0.5162], ["Si", 0.0595, 0.8776, 0.7652], ["O", 0.0679, 0.4882, 0.7547], ["Si", 0.5598, 0.3722, 0.6479], ["O", 0.2653, 0.5502, 0.352], ["O", 0.8772, 0.2363, 0.5165], ["O", 0.1322, 0.6866, 0.2025], ["O", 0.3878, 0.7522, 0.7744], ["O", 0.1265, 0.7001, 0.6054], ["O", 0.3815, 0.837, 0.6331], ["Al", 0.7644, 0.8779, 0.3923], ["O", 0.9369, 0.7748, 0.5012], ["Al", 0.3677, 0.2371, 0.5548], ["O", 0.9025, 0.4948, 0.8192], ["O", 0.9589, 0.7102, 0.3905], ["O", 0.997, 0.9992, 0.6215], ["Si", 0.7106, 0.0687, 0.6103], ["Al", 0.3664, 0.8648, 0.409], ["O", 0.3967, 0.1382, 0.5157], ["Al", 0.6748, 0.426, 0.333], ["Al", 0.2147, 0.3084, 0.7122], ["Si", 0.7357, 0.101, 0.7784], ["O", 0.1571, 0.7889, 0.2861], ["O", 0.0814, 0.5637, 0.4012], ["Si", 0.8855, 0.4078, 0.3044], ["O", 0.6335, 0.7229, 0.3685], ["Al", 0.3695, 0.146, 0.7216], ["O", 0.9881, 0.4787, 0.6679], ["Al", 0.9559, 0.3377, 0.7174], ["O", 0.9923, 0.5299, 0.2741], ["O", 0.0639, 0.2357, 0.5721], ["O", 0.498, 0.7142, 0.6755], ["Al", 0.1565, 0.3355, 0.8261], ["Si", 0.7103, 0.1749, 0.5164], ["O", 0.9838, 0.0147, 0.5232], ["O", 0.2366, 0.8285, 0.3735], ["Si", 0.999, 0.9258, 0.4811], ["O", 0.7825, 0.3181, 0.7048], ["Al", 0.5113, 0.9728, 0.3223], ["O", 0.3475, 0.3185, 0.4171], ["O", 0.8201, 0.1958, 0.2239], ["O", 0.1224, 0.7673, 0.7686], ["O", 0.5724, 0.3786, 0.4569], ["O", 0.0417, 0.4482, 0.5765], ["O", 0.2505, 0.6148, 0.2653], ["Al", 0.7884, 0.7073, 0.7355], ["Al", 0.6681, 0.0226, 0.4206], ["O", 0.2751, 0.5673, 0.6272], ["O", 0.7233, 0.348, 0.2857], ["O", 0.7047, 0.5541, 0.5169], ["O", 0.905, 0.7896, 0.7808], ["O", 0.258, 0.6872, 0.7035], ["O", 0.8761, 0.1834, 0.748], ["Si", 0.3583, 0.6423, 0.3077], ["O", 0.3676, 0.2209, 0.7748], ["O", 0.6147, 0.671, 0.7539], ["O", 0.5223, 0.9796, 0.3864], ["Si", 0.9441, 0.5683, 0.4007], ["O", 0.514, 0.4562, 0.68], ["Al", 0.0036, 0.8737, 0.3765], ["Si", 0.3183, 0.0439, 0.4731], ["O", 0.8774, 0.0471, 0.2784], ["Al", 0.8565, 0.346, 0.8474], ["O", 0.6119, 0.0983, 0.7456], ["O", 0.8117, 0.7467, 0.5829], ["O", 0.7885, 0.7662, 0.68], ["O", 0.3933, 0.1187, 0.4247], ["O", 0.9314, 0.9156, 0.429], ["O", 0.0658, 0.9274, 0.712], ["Si", 0.0593, 0.0911, 0.5721], ["O", 0.3858, 0.0113, 0.3084], ["Si", 0.3141, 0.7996, 0.5153], ["O", 0.7184, 0.4506, 0.6384], ["O", 0.6276, 0.0909, 0.6521], ["Si", 0.9533, 0.2811, 0.5659], ["Al", 0.1345, 0.0173, 0.661], ["H", 0.0448, 0.9027, 0.2683], ["H", 0.673, 0.2476, 0.283], ["H", 0.1026, 0.7503, 0.1964], ["H", 0.8922, 0.2026, 0.2045], ["H", 0.5082, 0.727, 0.8696], ["H", 0.354, 0.5672, 0.8303], ["H", 0.9599, 0.222, 0.8678], ["H", 0.8298, 0.4483, 0.9117]]}, "structure_after_r2scan": {"lattice_angstrom": [[11.46, 0.0, 0.0], [-5.73, 9.924, 0.0], [0.0, 0.0, 28.265]], "sites_fractional": [["Mo", 0.0743, 0.6005, 0.0555], ["Se", 0.7373, 0.2644, 0.9977], ["Se", 0.7392, 0.2667, 0.1151], ["Mo", 0.2398, 0.9339, 0.0553], ["Se", 0.9064, 0.6001, 0.9973], ["Se", 0.9069, 0.6008, 0.114], ["Mo", 0.0734, 0.1005, 0.0558], ["Se", 0.7397, 0.7673, 0.9969], ["Se", 0.74, 0.7671, 0.1145], ["Mo", 0.2397, 0.4335, 0.0558], ["Se", 0.9065, 0.1011, 0.9971], ["Se", 0.9067, 0.1006, 0.1146], ["Mo", 0.4075, 0.7671, 0.0552], ["Se", 0.0729, 0.4329, 0.9969], ["Se", 0.0736, 0.4342, 0.1146], ["Mo", 0.4064, 0.267, 0.0558], ["Se", 0.073, 0.9342, 0.9967], ["Se", 0.0734, 0.9335, 0.1145], ["Mo", 0.5735, 0.6003, 0.0557], ["Se", 0.2398, 0.267, 0.9969], ["Se", 0.2398, 0.2671, 0.1146], ["Mo", 0.7398, 0.9337, 0.0558], ["Se", 0.4066, 0.5996, 0.9967], ["Se", 0.4067, 0.6005, 0.1144], ["Mo", 0.5723, 0.0994, 0.0565], ["Se", 0.2405, 0.7671, 0.9965], ["Se", 0.2423, 0.7685, 0.1134], ["Mo", 0.739, 0.4324, 0.0559], ["Se", 0.4073, 0.1008, 0.997], ["Se", 0.4051, 0.0998, 0.1147], ["Mo", 0.9065, 0.7678, 0.0556], ["Se", 0.5733, 0.4332, 0.9969], ["Se", 0.5729, 0.4336, 0.1146], ["Mo", 0.906, 0.2675, 0.0559], ["Se", 0.574, 0.9347, 0.9969], ["Se", 0.5729, 0.9323, 0.1148], ["O", 0.5639, 0.3284, 0.3661], ["Si", 0.2508, 0.1851, 0.8013], ["O", 0.246, 0.9678, 0.6345], ["O", 0.4929, 0.5837, 0.4652], ["O", 0.1549, 0.9764, 0.339], ["Si", 0.8305, 0.1569, 0.2842], ["O", 0.9299, 0.5936, 0.5537], ["Al", 0.0032, 0.6011, 0.7713], ["Al", 0.5236, 0.6009, 0.7059], ["O", 0.1652, 0.0216, 0.8003], ["O", 0.2294, 0.1455, 0.5762], ["O", 0.7105, 0.318, 0.5286], ["O", 0.175, 0.0015, 0.4694], ["O", 0.1095, 0.3432, 0.681], ["O", 0.7059, 0.9605, 0.7872], ["O", 0.8032, 0.0523, 0.3841], ["O", 0.1757, 0.2615, 0.7705], ["O", 0.879, 0.5115, 0.4507], ["Si", 0.2307, 0.5683, 0.4044], ["Al", 0.3191, 0.8417, 0.7441], ["Si", 0.0779, 0.6134, 0.5611], ["O", 0.662, 0.8767, 0.4456], ["Si", 0.2507, 0.9167, 0.3238], ["Al", 0.8352, 0.8676, 0.6294], ["O", 0.2479, 0.2547, 0.8504], ["O", 0.4777, 0.601, 0.2992], ["O", 0.2703, 0.1964, 0.6871], ["Al", 0.2771, 0.5905, 0.7562], ["Al", 0.5563, 0.4974, 0.4959], ["O", 0.3632, 0.7145, 0.4241], ["Al", 0.1323, 0.4756, 0.6412], ["O", 0.392, 0.3797, 0.516], ["Al", 0.5078, 0.7422, 0.4615], ["O", 0.695, 0.5827, 0.3126], ["Si", 0.1513, 0.664, 0.2601], ["O", 0.3237, 0.9073, 0.5544], ["Si", 0.4789, 0.2943, 0.4135], ["O", 0.8693, 0.2327, 0.6115], ["Al", 0.8618, 0.4979, 0.679], ["O", 0.3419, 0.9108, 0.4667], ["Si", 0.6596, 0.1959, 0.6993], ["O", 0.8635, 0.3801, 0.9086], ["Si", 0.2801, 0.867, 0.6093], ["O", 0.214, 0.4584, 0.443], ["O", 0.9125, 0.2862, 0.3212], ["O", 0.3642, 0.0001, 0.7269], ["O", 0.6699, 0.1292, 0.4671], ["O", 0.8558, 0.4735, 0.3594], ["Si", 0.8602, 0.6864, 0.5433], ["O", 0.5491, 0.2514, 0.6872], ["O", 0.2845, 0.5245, 0.8152], ["O", 0.8826, 0.6029, 0.7276], ["Al", 0.745, 0.4359, 0.4867], ["O", 0.3478, 0.5005, 0.7248], ["O", 0.4455, 0.7798, 0.5122], ["O", 0.8964, 0.9, 0.3441], ["Si", 0.3811, 0.717, 0.6579], ["Si", 0.6338, 0.6819, 0.3173], ["O", 0.0375, 0.3309, 0.8552], ["O", 0.7587, 0.9627, 0.6169], ["O", 0.6748, 0.0813, 0.2957], ["O", 0.5243, 0.7018, 0.8414], ["Si", 0.872, 0.9161, 0.2877], ["O", 0.6596, 0.078, 0.5609], ["O", 0.9611, 0.8789, 0.2535], ["O", 0.498, 0.326, 0.6003], ["Al", 0.3328, 0.4199, 0.46], ["O", 0.4538, 0.808, 0.3229], ["Al", 0.5814, 0.794, 0.7886], ["O", 0.7146, 0.8078, 0.2801], ["O", 0.777, 0.2044, 0.8266], ["O", 0.1768, 0.6727, 0.5154], ["Si", 0.0815, 0.893, 0.7652], ["O", 0.0909, 0.5045, 0.7543], ["Si", 0.5806, 0.3862, 0.6478], ["O", 0.2734, 0.5553, 0.3516], ["O", 0.8903, 0.2498, 0.518], ["O", 0.1011, 0.6419, 0.206], ["O", 0.41, 0.7672, 0.7735], ["O", 0.145, 0.7142, 0.6052], ["O", 0.4017, 0.8515, 0.6313], ["Al", 0.7817, 0.893, 0.394], ["O", 0.955, 0.7872, 0.502], ["Al", 0.3874, 0.2492, 0.5547], ["O", 0.9236, 0.5071, 0.819], ["O", 0.9725, 0.722, 0.3914], ["O", 0.0162, 0.0123, 0.6214], ["Si", 0.7284, 0.0826, 0.612], ["Al", 0.3763, 0.8703, 0.4067], ["O", 0.4137, 0.1487, 0.5153], ["Al", 0.6914, 0.4447, 0.3331], ["Al", 0.2359, 0.3235, 0.712], ["Si", 0.759, 0.1192, 0.7796], ["O", 0.1792, 0.8074, 0.2803], ["O", 0.0925, 0.5718, 0.402], ["Si", 0.9053, 0.4188, 0.3123], ["O", 0.6512, 0.7365, 0.3711], ["Al", 0.39, 0.1596, 0.7211], ["O", 0.0088, 0.4946, 0.6676], ["Al", 0.977, 0.3537, 0.7177], ["O", 0.0298, 0.5473, 0.292], ["O", 0.0785, 0.2475, 0.5722], ["O", 0.519, 0.7292, 0.6745], ["Al", 0.1829, 0.3518, 0.8267], ["Si", 0.7233, 0.1874, 0.5183], ["O", 0.0009, 0.0275, 0.5233], ["O", 0.2465, 0.833, 0.3708], ["Si", 0.016, 0.9378, 0.4814], ["O", 0.8036, 0.3346, 0.705], ["Al", 0.5263, 0.982, 0.3239], ["O", 0.3625, 0.3317, 0.4175], ["O", 0.8471, 0.2405, 0.2346], ["O", 0.1434, 0.7822, 0.7685], ["O", 0.5901, 0.3926, 0.4561], ["O", 0.0593, 0.4618, 0.5768], ["O", 0.2754, 0.6354, 0.2642], ["Al", 0.8101, 0.7231, 0.7358], ["Al", 0.6809, 0.0345, 0.4223], ["O", 0.2953, 0.583, 0.6262], ["O", 0.7565, 0.3811, 0.2861], ["O", 0.7197, 0.5672, 0.5173], ["O", 0.9266, 0.8068, 0.781], ["O", 0.2796, 0.7031, 0.7027], ["O", 0.8967, 0.1991, 0.7476], ["Si", 0.3722, 0.6527, 0.309], ["O", 0.3907, 0.2364, 0.7738], ["O", 0.6369, 0.6874, 0.7536], ["O", 0.5349, 0.9916, 0.3884], ["Si", 0.9575, 0.5808, 0.4033], ["O", 0.5352, 0.4719, 0.6792], ["Al", 0.0188, 0.8856, 0.376], ["Si", 0.3354, 0.0563, 0.4721], ["O", 0.9024, 0.0683, 0.2785], ["Al", 0.8876, 0.3631, 0.8493], ["O", 0.6336, 0.1189, 0.7482], ["O", 0.8275, 0.7604, 0.583], ["O", 0.8103, 0.7803, 0.6801], ["O", 0.41, 0.1332, 0.424], ["O", 0.9466, 0.9266, 0.4297], ["O", 0.088, 0.9416, 0.7119], ["Si", 0.077, 0.1045, 0.5721], ["O", 0.4028, 0.0223, 0.3093], ["Si", 0.3262, 0.811, 0.514], ["O", 0.7392, 0.465, 0.6381], ["O", 0.6473, 0.1022, 0.6551], ["Si", 0.9688, 0.2945, 0.5668], ["Al", 0.1543, 0.0316, 0.6608], ["H", 0.0549, 0.914, 0.2605], ["H", 0.722, 0.3189, 0.2597], ["H", 0.0326, 0.6629, 0.1971], ["H", 0.9015, 0.2377, 0.2091], ["H", 0.581, 0.6811, 0.8603], ["H", 0.3756, 0.5857, 0.831], ["H", 0.0117, 0.2693, 0.8816], ["H", 0.8677, 0.4636, 0.9164]]}, "definitions": "The barrier for holes is the channel's valence edge less the insulator's, and that for electrons is the insulator's conduction edge less the channel's. By our own rule, the glass's valence edge passes over one filled level for every 20 anions, which in oxides usually puts it 0.2 to 0.7 eV under the highest, and with nitrogen can put it further. Its conduction edge passes over up to as many empty levels that are spread over fewer than ten atoms.", "run_times": ["r²SCAN and HSE06 on the channel in our DFT code, 2 runs (3 to 12 atoms): 10 to 58 s each on 16 vCPUs (AMD EPYC).", "melt, quench and vibrations of the glass with PET-MAD, 6 runs (121 atoms): 1,973 to 2,787 s each on 4 vCPUs (AMD EPYC).", "r²SCAN relaxation of the glass in our DFT code, 6 runs (121 atoms): 88 to 274 s each on 16 vCPUs (AMD EPYC).", "levels of the glass in our DFT code, once with HSE06 and twice with dielectric-dependent PBE0, 6 runs (121 atoms): 221 to 248 s each on 16 vCPUs (AMD EPYC).", "melt and quench of the film with PET-MAD, 16 runs (155 atoms): 986 to 2,612 s each on 4 vCPUs (AMD EPYC, Intel Xeon).", "relaxation of the sheet on the film with PET-MAD and D3, 16 runs (191 atoms): 326 to 920 s each on 4 vCPUs (AMD EPYC, Intel Xeon).", "r²SCAN+rVV10 relaxation of the stack in our DFT code, 16 runs (191 atoms): 73 to 183 s each on 16 vCPUs (AMD EPYC, Intel Xeon)."]}